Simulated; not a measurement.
{"formula": "BaSn2As2", "space_group": "R-3m", "property": "band gap", "method": {"name": "HSE06, without phonons or spin–orbit coupling, but for the values that name the coupling", "program": "dft", "known_error": "In our tests HSE06 closed several narrow gaps, of up to 0.3 eV, and an optical one of 0.75 eV. A zero can also be false where the real crystal has a lower symmetry."}, "notes": ["The remaining notes are on the crystal's structure and ground state.", "The ground state's two gaps alone don't show whether spin–orbit coupling has inverted the bands."], "caution": "The crystal's structure or ground state is in some doubt; see the notes after the results.", "values": {"band_gap_eV": 0.0, "band_gap_with_spin_orbit_eV": 0.0}, "structure": {"cell": {"a": 4.289, "c": 27.506}, "sites": [["Ba", "3a", 0, 0, 0], ["Sn", "6c", 0, 0, 0.2076], ["As", "6c", 0, 0, 0.4109]], "relaxed_in": "r²SCAN+rVV10", "starting_structure": "a calculated one from the Alexandria database"}, "ground_state": {"method": "r²SCAN+rVV10", "program": "dft", "energy_above_hull_meV_per_atom": 0, "band_gap_eV": 0.0, "band_gap_with_spin_orbit_eV": 0.05, "magnetic_order": "none"}, "notes_on_the_results": {"notes": ["The bands touch, cross or nearly do, so any gap is under 0.05 eV.", "The band edges aren't followed once the gap has closed, so how far the bands overlap or have crossed is unknown.", "When HSE06 is made self-consistent with spin–orbit coupling, any gap is still under 0.05 eV.", "The remaining notes are on the crystal's structure and ground state.", "Learned potentials relaxed some other structures of this formula and put them higher, and DFT didn't calculate them, so one may still be lower.", "The ground state's bands, in r²SCAN+rVV10, touch or overlap only slightly, and that functional can close a real gap."]}, "run_times": {"this_property": ["HSE06 single point with band energies (5 atoms, 100 k-points, bands at 4 k-points): 60 s on 16 vCPUs (AMD EPYC).", "HSE06+SOC single point with band energies (5 atoms, 100 k-points, bands at 2 k-points): 3.0 min on 16 vCPUs (AMD EPYC).", "Together these used 65 vCPU-minutes."]}}